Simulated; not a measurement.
{"formula": "LiCuMgF6", "space_group": "P4_2nm", "property": "effective masses", "method": {"name": "r²SCAN without spin–orbit coupling or phonons, as the bare bands' conductivity masses, averaged over each edge's carriers at 300 K", "program": "The DFT code and BoltzTraP2 26.3.1"}, "notes": ["A carrier's mass is the harmonic mean over directions.", "The distance to the next band is the least at one k-point, among the states within 0.1 eV of the edge.", "The masses are averaged over magnetic domains.", "Spin–orbit coupling splits a degenerate valence top, and can make the holes' density-of-states mass lighter.", "The moments are held in their order, which a real crystal may have lost at 300 K. Another order, even of nearly the same energy, can halve or double a heavy mass.", "Values are capped at 50 mₑ. A heavier mass is only rough, and the interpolation's noise can make it far too light.", "The remaining notes are on the crystal's structure and ground state.", "r²SCAN can choose the wrong magnetic order, or give one to a crystal that really has none."], "caution": "Some of these results are doubtful; see the notes after them.", "structure": {"cell": {"a": 4.578, "c": 8.925}, "sites": [["Li", "2a", 0, 0, 0], ["Cu", "2a", 0, 0, 0.3324], ["Mg", "2a", 0, 0, 0.6686], ["F", "4c", 0.1915, 0.1915, 0.4931], ["F", "4c", 0.1945, 0.1945, 0.1741], ["F", "4c", 0.2079, 0.2079, 0.8314]], "relaxed_in": "r²SCAN", "starting_structure": "a calculated one from the Alexandria database"}, "values": {"electron_mass_mₑ": "over 50", "electron_masses_by_direction_mₑ": {"in the ab plane": "over 50", "along c": "over 50"}, "electron_density_of_states_mass_mₑ": "over 50", "distance_to_the_next_conduction_band_of_its_spin_eV": 0.0, "hole_mass_mₑ": "over 50", "hole_masses_by_direction_mₑ": {"in the ab plane": "over 50", "along c": 32}, "hole_density_of_states_mass_mₑ": 33, "effective_density_of_valence_states_at_300_K_per_cm3": 4.8e+21, "distance_to_the_next_valence_band_of_its_spin_eV": 0.0}, "ground_state": {"method": "r²SCAN", "program": "dft", "energy_above_hull_meV_per_atom": 0, "magnetic_order": "antiferromagnetic"}, "notes_on_the_results": {"notes": ["Electrons: 470 mₑ in the ab plane and 190 along c, with a harmonic mean of 320. Their density-of-states mass, with all bands and valleys, is 55 mₑ. Two bands of one spin meet at the edge, to within 5 meV.", "Holes: 90 mₑ in the ab plane and 32.1 along c, with a harmonic mean of 56. Their density-of-states mass, with all bands and valleys, is 33.3 mₑ. Two bands of one spin meet at the edge, to within 5 meV.", "The gap of these bands, 2.27 eV, is well under HSE06's, 4.10, but HSE06 can overstate the gaps of such compounds, so either may be the nearer.", "The magnetic cell is twice as large as the crystal's primitive cell. That folds the bands, so the next band can be the same one, brought from another wavevector.", "The remaining notes are on the crystal's structure and ground state.", "Without a U, the gap in r²SCAN of a compound with moments on an open d shell can be several times too narrow."], "on_the_method": {"known_error": "We have no test on magnets or on bands as narrow as its electrons' and holes', whose masses depend strongly on the functional, and whose real carriers often hop as small polarons."}}, "run_times": {"this_property": ["r²SCAN single point with band energies, 9 runs (36 atoms, 96 k-points, spin-polarised): from 43 s (bands at 12 k-points) to 4.2 min (bands at 124 k-points) on 16 vCPUs (Intel Xeon), summing to 23 min.", "BoltzTraP2, band interpolation and Boltzmann transport (36 atoms, 30 bands, 277 irreducible k-points): 10 s on 4 vCPUs (Intel Xeon).", "Together these used 6.2 vCPU-hours."]}}